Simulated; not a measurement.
{"formula": "CsSmCdSe3", "space_group": "Cmcm", "property": "large polarons", "method": {"name": "r²SCAN+rVV10, by Fröhlich's model and Feynman's solution of it, from the band masses, the Born charges and the vibrations at Γ, with the response to a field in r²SCAN", "program": "our DFT code", "known_error": "In our tests on six simple semiconductors and halides, the electrons' coupling lay within 20% of the value that follows from measurements in five (listed by Devreese, arXiv:cond-mat/0004497) and was half of it in CuCl (whose measured phonon we took from memory), and holes, edges of d or f bands and compounds of Pb, Bi or Po weren't tested; none of those tests used our PAW files with 4f in the core."}, "notes": ["Spin–orbit coupling is left out. Where an edge is made of the levels of Se, other than s levels, it can change that carrier's mass severalfold, and the other values change with the mass.", "With 4f held in the core, the band edges are those of the other electrons, and the real crystal may have a 4f level between them.", "Masses are in electron masses, at the polar phonons' energy from each band edge, and α is the Fröhlich coupling. The model leaves out short-range forces, which can trap a carrier whatever its α.", "Here k is in the reciprocal vectors of the cell that is given.", "The remaining notes are on the crystal's structure and ground state.", "Sm is calculated as trivalent, with its 4f electrons held in the core, so their moment and levels are left out. Its PAW file is pslibrary's, regenerated with an added f projector that was set by agreement with VASP.", "Sm's empty 4f level may really lie below the conduction band, and narrow the gap.", "The gap in r²SCAN+rVV10 is usually too narrow, unless a real 4f level lies inside it."], "caution": "Some of these results are doubtful; see the notes after them.", "structure": {"cell": {"a": 4.306, "b": 15.795, "c": 11.225}, "sites": [["Cs", "4c", 0, 0.2572, 0.25], ["Sm", "4a", 0, 0, 0], ["Cd", "4c", 0, 0.5419, 0.25], ["Se", "4c", 0, 0.9399, 0.25], ["Se", "8f", 0, 0.3771, 0.5483]], "relaxed_in": "r²SCAN+rVV10", "starting_structure": "a measured one from the Crystallography Open Database"}, "values": {"electron_frohlich_coupling": null, "electron_polaron_binding_meV": null, "electron_polaron_mass_m_e": null, "hole_frohlich_coupling": 2.48, "hole_polaron_binding_meV": 51, "hole_polaron_mass_m_e": 1.3, "mean_longitudinal_polar_phonon_meV": 20}, "ground_state": {"method": "r²SCAN+rVV10", "program": "our DFT code", "energy_above_hull_meV_per_atom": 0, "magnetic_order_without_4f_moments": "none"}, "notes_on_the_results": {"notes": ["ε∞ is 5.16 and ε₀ is 11.5, and 1/ε∞ − 1/ε₀, as a mean over directions, is 0.105. The longitudinal polar modes that screen most lie between 12 and 26 meV.", "Electrons, at the zone-boundary point k = (0, 1, 0): the conductivity mass is 0.60, and α uses ⟨√m⟩² = 0.72. Summed over the polar modes, α is 2.34, and with a mean phonon of 20 meV the length √(ħ/2mω) is 16.2 Å. The polaron is bound by 48.6 meV, and its mass is 1.1. With the band's anisotropy, the coupling is taken to add to the polaron's mass as α = 2.85 would in a round band. By direction and band, the masses run from about 0.29 to 1.4 or more, so one mass stands for them only roughly. None of these numbers for the electrons counts as a value, since in r²SCAN+rVV10 another valley at Γ, or a flat stretch of the band, lies within 0.05 eV of their edge, and the model leaves that out.", "Holes, at Γ: the conductivity mass is 0.59, and α uses ⟨√m⟩² = 0.81. Summed over the polar modes, α is 2.48, and with a mean phonon of 20 meV the length √(ħ/2mω) is 15.3 Å. The polaron is bound by 51.3 meV, and its mass is 1.3. With the band's anisotropy, the coupling is taken to add to the polaron's mass as α = 3.65 would in a round band. By direction and band, the masses run from about 0.21 to 2.1 or more, so one mass stands for them only roughly."]}, "run_times": {"this_property": ["Our DFT code, r²SCAN+rVV10 finite-difference Γ-point phonons with their ground state (12 atoms, 40 k-points): 6.3 min on 16 vCPUs (AMD EPYC).", "Our DFT code, r²SCAN DFPT permittivity and Born charges with their ground state (12 atoms, 40 k-points, 80-point k-mesh for the field's response in a reduced basis): 2.4 min on 16 vCPUs (AMD EPYC).", "Our DFT code, r²SCAN+rVV10 single point with band energies, 2 runs (12 atoms, 24 k-points, bands at 56 k-points): 10 to 13 s each on 16 vCPUs (AMD EPYC).", "Our DFT code, r²SCAN+rVV10 single point with band energies, 2 runs (12 atoms, 24 k-points, bands at 4 k-points): 6 to 7 s each on 4 vCPUs (AMD EPYC).", "Together these used 2.5 vCPU-hours."]}}